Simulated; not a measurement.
{"formula": "WSe2", "space_group": "P6_3/mmc", "property": "the electronic and static permittivities, Born charges and optical vibrations at Γ", "method": {"name": "the dielectric response, starting from the crystal as relaxed in PBE0", "program": "our DFT code", "run_in": "PBE0", "by_quantity": ["birefringence: PBE0, of the electrons alone, at long wavelengths; in size", "refractive index: PBE0, of the electrons alone, at long wavelengths"], "in_general": "Perturbation theory gives the electronic permittivity and, except in most magnets, the Born charges. Where it can't take the ground state's functional, another stands in. Harmonic vibrations give the ions' part. Against measurements, r²SCAN's electronic permittivity was typically 5% off (HSE06's 2%), at worst 31% high or 66% low, and the top frequency 3%. Across 120 crystals, r²SCAN's static permittivity was typically 4% off below 20, and 21% above. Our DFT code gives the electrons' response and force constants. A repeat uses VASP. Our own scripts take slopes where runs give only forces or Berry phases, impose symmetry and sum rules, find the modes, and apply Gonze and Lee's formulas.", "caveats": ["Our DFT code calculated the response to a field and the vibrations at Γ by perturbation theory in PBE0, for the relaxed crystal. The field's k-mesh was a little too coarse. So the response is corrected by two thirds of the change that r²SCAN shows from that mesh to a converged one, since HSE06's electronic permittivity changed by about that share in our tests.", "Those differ slightly, which adds to the error of any difference between the runs, and can by itself fail a check."]}, "caution": "Some of these results are doubtful; see the notes after them.", "values": {"electronic_permittivity": 9.45, "static_permittivity": 9.6, "refractive_index": 3.075, "birefringence": 1.505, "lowest_optical_vibration_at_Γ_in_cm⁻¹": 6, "highest_vibration_at_Γ_without_the_longitudinal_shift_in_cm⁻¹": 321, "highest_vibration_at_Γ_with_the_longitudinal_shift_in_cm⁻¹": 321}, "structure": {"cell": {"a": 3.286, "c": 14.768}, "sites": [["W", "2c", "1/3", "2/3", 0.25], ["Se", "4f", "1/3", "2/3", 0.6374]], "relaxed_in": "PBE0", "starting_structure": "a measured one from the Crystallography Open Database"}, "notes_on_the_results": {"notes": ["Our DFT code calculated the response to a field and the vibrations at Γ by perturbation theory in PBE0, for the relaxed crystal. The field's k-mesh was a little too coarse. So the response is corrected by two thirds of the change that r²SCAN shows from that mesh to a converged one, since HSE06's electronic permittivity changed by about that share in our tests. Uncorrected, its mean is 9.21.", "Electronic permittivity ε∞, with the ions held: 12.20 in the plane of a and b and 3.95 along c, with a mean of 9.45. Well below the gap and above the vibrations, the mean gives a refractive index of 3.075, and the birefringence is 1.505, with the lower index for a field along c.", "Born charges in e, as means over directions: W −0.96 (principal values −1.26, −1.26 and −0.37), Se +0.48 (principal values +0.18, +0.63 and +0.63).", "Static permittivity, with the ions free and the cell held: 12.4 in the plane of a and b and 3.96 along c, with a mean of 9.59. Of the 0.14 that the ions add to the mean, 0.13 comes from the vibration at 257 cm⁻¹ (kinetic energy 54% Se and 46% W). The polar vibrations' mean frequency, weighted by what each adds and taken over inverse squares, is 259 cm⁻¹.", "Optical vibrations at Γ, without the longitudinal shift, in cm⁻¹: 6 (×2), 8, 180 (×2), 181 (×2), 257* (×2), 257 (×2), 258, 258, 320*, 321. Those marked * are infrared-active. The lowest one's kinetic energy is 54% W and 46% Se, and the highest one's 54% Se and 46% W. With the field that a long polar wave brings, the highest frequency in any direction is 321 cm⁻¹.", "The lowest frequency is too near zero to tell whether the crystal would distort, since for such a vibration a real one under 20 cm⁻¹ can't be told from an imaginary one."], "on_the_method": {"caveats": ["The lowest frequency is too near zero to tell whether the crystal would distort, since for such a vibration a real one under 20 cm⁻¹ can't be told from an imaginary one."]}}, "run_times": {"this_calculation": ["Our DFT code, PBE0 DFPT Γ-point phonons with their ground state (6 atoms, 128 k-points): 89 s on 32 vCPUs (AMD EPYC).", "Our DFT code, PBE0 single point (6 atoms, 54 k-points): 25 s on 16 vCPUs (Intel Xeon).", "Our DFT code, PBE0 DFPT permittivity and Born charges with their ground state (6 atoms, 54 k-points): 3.2 min on 16 vCPUs (Intel Xeon).", "Our DFT code, r²SCAN DFPT permittivity and Born charges with their ground state (6 atoms, 54 k-points): 65 s on 4 vCPUs (Intel Xeon).", "Our DFT code, r²SCAN DFPT permittivity and Born charges with their ground state (6 atoms, 128 k-points, 363-point k-mesh for the density and further k-points of its own for the field's response): 67 s on 4 vCPUs (Intel Xeon).", "Together these used 1.9 vCPU-hours."]}}